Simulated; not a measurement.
{"formula": "Sc2As", "space_group": "P4/nmm", "property": "magnetic moments under pressure", "method": {"name": "r²SCAN, from cells of slightly less and more volume with the shape and atoms relaxed, at 0 K", "program": "dft", "known_error": "In our tests of r²SCAN on three strongly magnetic metals, the net moment's fall with pressure was within 12% of the measured one in two of them, but three times too small in YFe₂, and in 29 crystals whose d ln m/d ln V was 1 or more, another meta-GGA found no magnetic order in half, and typically differed by a factor of two in the rest."}, "caution": "The crystal's structure or ground state is in some doubt; see the notes after the results.", "structure": {"origin_choice": 2, "cell": {"a": 3.991, "c": 7.487}, "sites": [["Sc", "2a", 0.75, 0.25, 0], ["Sc", "2c", 0.25, 0.25, 0.3542], ["As", "2c", 0.25, 0.25, 0.7221]], "relaxed_in": "r²SCAN", "starting_structure": "a calculated one from the Open Quantum Materials Database"}, "values": {"log_moment_slope_with_log_volume": 1.51, "hydrostatic_bulk_modulus_GPa": 88.6}, "ground_state": {"method": "r²SCAN", "program": "dft", "energy_above_hull_meV_per_atom": 2, "magnetic_order": "ferromagnetic", "kind_of_order_is_decided_in_this_method": false}, "notes_on_the_results": {"notes": ["With 2% less and more volume (steps of 0.02 in ln V), and the shape and atoms relaxed, in the same magnetic order, the pressure changes by +1.84 and −1.70 GPa, which is a bulk modulus of 88.6 GPa. Each 1% of volume changes a by 0.37% and c by 0.26%.", "The integral of the spin density's size, which is 0.14 μB per atom, changes by −3.04% when squeezed and by +3.02% when stretched, so d ln m/d ln V is 1.51. The net moment changes by −0.008 and +0.007 μB per formula unit.", "The remaining notes are on the crystal's structure and ground state.", "The magnetic order is undecided, since the lowest states are too close to rank with confidence. DFT often gives a metal weak moments that the real one lacks, so this one's may not be real."]}, "run_times": {"this_property": ["r²SCAN relaxation in a fixed cell, 5 runs (6 atoms, 810 k-points, spin-polarised): from 8 s (1 step) to 18 s (3 steps) on 16 vCPUs (AMD EPYC), summing to 72 s."]}}